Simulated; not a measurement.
{"formula": "ZnBeS2", "space_group": "Pmc2_1", "property": "relaxed structure and formation energy", "method": {"name": "r²SCAN", "program": "dft", "known_error": "On compounds other than oxides and halides in our tests, it missed measured formation enthalpies by 0.06 eV per atom and volumes by 1.6% on average. Its competing phases and elements may have used any of our builds. Put on one zero, their energies agreed within 0.13 meV per atom in nine of ten, but about one magnetic run in fifty ended in another state."}, "notes": ["A learned potential took the relaxation's first steps, and DFT finished it. No distortion of lower symmetry was looked for, except any that an order of spins or orbitals brings, so the crystal may be unstable against one.", "The hull is built from a list of measured and predicted phases of these elements, in the same method. Most of those were relaxed by a learned potential and then loosely by DFT, which in a few left the potential's cell as it was.", "A label such as S1 counts that element's sites, in the structure's order.", "The formation energy is relative to hcp Zn, hcp Be and orthorhombic S₈.", "The gap in r²SCAN is typically 20 to 30% too narrow, by our tests."], "structure": {"cell": {"a": 3.6, "b": 6.298, "c": 5.957}, "sites": [["Zn", "2a", 0, 0.1714, 0], ["Be", "2b", 0.5, 0.34, 0.4966], ["S", "2a", 0, 0.1832, 0.3898], ["S", "2b", 0.5, 0.3544, 0.8529]], "relaxed_in": "r²SCAN", "before_relaxation": {"source": "a calculated one from the Alexandria database", "space_group": "Pmc2_1", "cell": {"a": 3.617, "b": 6.338, "c": 5.99}, "sites": [["Zn", "2a", 0, 0.1717, 0], ["Be", "2b", 0.5, 0.3406, 0.4963], ["S", "2a", 0, 0.1848, 0.3913], ["S", "2b", 0.5, 0.3563, 0.8512]]}}, "values": {"formation_energy_eV_per_atom": -1.076, "energy_above_hull_meV_per_atom": 26, "cohesive_energy_eV_per_atom": 3.87, "band_gap_eV": 3.7, "gap_is_direct": false, "least_direct_gap_eV": 3.88, "density_g_per_cm3": 3.41, "volume_Å3_per_atom": 16.88, "magnetic_order": "none", "dimensions_of_bonding": 3, "is_polar": true, "nearest_neighbours_Å": {"Be–S": 2.11, "Zn–S": 2.31}, "neighbours": {"Zn": "4 S (2 at 2.31, 1 at 2.32 and 1 at 2.33 Å) [ZnS₄ tetrahedron, angles 102 to 112°]", "Be": "4 S (1 at 2.11, 1 at 2.12 and 2 at 2.15 Å) [BeS₄ tetrahedron, angles 107 to 114°]", "S1": "2 Be at 2.15 Å and 2 Zn at 2.32 and 2.33 Å", "S2": "2 Be at 2.11 and 2.12 Å and 2 Zn at 2.31 Å"}, "shortest_distances_of_other_pairs_Å": {"Zn–Be": 3.57, "Be–Be": 3.6, "Zn–Zn": 3.6}, "lowest_mixture_of_other_formulas": [{"formula": "BeS", "space_group": "F-43m", "share_of_atoms": 0.5, "formation_energy_eV_per_atom": -1.222, "structure_is_from": "the Materials Project"}, {"formula": "ZnS", "space_group": "F-43m", "share_of_atoms": 0.5, "formation_energy_eV_per_atom": -0.982, "structure_is_from": "the Materials Project"}], "energy_above_that_mixture_meV_per_atom": 26}, "notes_on_the_results": {"notes": ["Through its 4 S, Zn shares corners with 4 Zn (Zn–S–Zn 102 to 105°) and 8 Be. Through its 4 S, Be shares corners with 8 Zn and 4 Be (Be–S–Be 114 to 116°).", "Another structure of this formula, one from the Materials Project in space group R3m, lies 25 meV per atom above the crystal.", "No moments survive from a start with parallel spins.", "The band gap is indirect, from Γ to the zone-boundary point k = (0.5, 0.5, 0). The least direct gap lies at Γ. Here k is in the reciprocal axes of the conventional cell."]}, "run_times": {"relaxation_and_ground_state": ["The learned potential PET-MAD, first guess at the structure, which DFT may not use (8 atoms): 12 s on 4 vCPUs (AMD EPYC).", "r²SCAN single point, 2 runs (8 atoms): 9 s (72 k-points, spin-polarised) and 13 s (300 k-points) on 4 vCPUs (AMD EPYC).", "r²SCAN relaxation (8 atoms, 72 k-points, 4 steps): 9 s on 4 vCPUs (AMD EPYC).", "r²SCAN single point with band energies, 3 runs (8 atoms, 72 k-points): from 8 s (bands at 18 k-points) to 15 s (bands at 112 k-points) on 4 vCPUs (AMD EPYC), summing to 31 s.", "Together these used 4.9 vCPU-minutes."]}}